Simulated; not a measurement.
{"formula": "BaMg2", "space_group": "P6_3/mmc", "property": "shifts of the vibrations at Γ with pressure", "method": {"name": "harmonic modes at Γ, from force constants by perturbation theory in r²SCAN, in cells with 2% less and more volume, with the shape and atoms relaxed", "program": "The DFT code, with our own scripts for the modes and their slopes", "known_error": "In our only test on a metal, Sb, the slope was nearly twice the measured one, while in 14 insulators without moments, half of 62 measured slopes, all under 10 cm⁻¹ per GPa, were met within 0.4."}, "notes": ["A Grüneisen parameter is −d ln ν/d ln V, and a slope is that times the frequency over the bulk modulus, both at zero pressure and 0 K.", "Under 50 cm⁻¹ neither a Grüneisen parameter nor a slope counts as a value, since a small error in the forces can change them much.", "In our tests, two codes' Grüneisen parameters differed by up to 0.15 for lines above 170 cm⁻¹, and mostly by up to 0.4 for those from 90 to 150, and none under 90 was compared. For a line near 90 cm⁻¹ that pressure softens fast, they were −5.9 and −4.4.", "In our tests on 20 non-magnetic metals in r²SCAN, 1.5 times the k-points along each axis changed the highest line's Grüneisen parameter by 3% or less in 18, and by 10 and 14% in the other two.", "The k-points can move a metal's low modes far: in our tests a denser mesh raised one by half in one metal, and made a large imaginary one real in another."], "caution": "Some of these results are doubtful; see the notes after them.", "structure": {"cell": {"a": 6.679, "c": 10.549}, "sites": [["Ba", "4f", "1/3", "2/3", 0.0557], ["Mg", "2a", 0, 0, 0], ["Mg", "6h", 0.8402, 0.6804, 0.25]], "relaxed_in": "r²SCAN", "starting_structure": "a measured one from the Crystallography Open Database"}, "values": {"highest_mode_slope_cm-1_per_GPa": 15.9, "highest_mode_gruneisen_parameter": 1.63, "least_gruneisen_parameter_of_modes_from_50_cm-1": 0.6, "modes": [{"frequency_cm-1": 49, "symmetry": "B1g", "allowed_in": "neither Raman nor infrared", "gruneisen_parameter": null, "slope_cm-1_per_GPa": null, "kinetic_energy_and_motion": "Ba 100%"}, {"frequency_cm-1": 50, "symmetry": "E2u", "allowed_in": "neither Raman nor infrared", "gruneisen_parameter": null, "slope_cm-1_per_GPa": null, "kinetic_energy_and_motion": "Ba 96%"}, {"frequency_cm-1": 66, "symmetry": "B2u", "allowed_in": "neither Raman nor infrared", "gruneisen_parameter": 0.8, "slope_cm-1_per_GPa": 2.4, "kinetic_energy_and_motion": "Ba 99%"}, {"frequency_cm-1": 68, "symmetry": "E2g", "allowed_in": "Raman", "gruneisen_parameter": 0.6, "slope_cm-1_per_GPa": 1.7, "kinetic_energy_and_motion": "Ba 89%"}, {"frequency_cm-1": 74, "symmetry": "A1g", "allowed_in": "Raman", "gruneisen_parameter": 1.0, "slope_cm-1_per_GPa": 3.4, "kinetic_energy_and_motion": "Ba 100%"}, {"frequency_cm-1": 78, "symmetry": "E1g", "allowed_in": "Raman", "gruneisen_parameter": 1.1, "slope_cm-1_per_GPa": 3.8, "kinetic_energy_and_motion": "Ba 99%"}, {"frequency_cm-1": 115, "symmetry": "E2g", "allowed_in": "Raman", "gruneisen_parameter": 1.1, "slope_cm-1_per_GPa": 5.8, "kinetic_energy_and_motion": "Mg 92%"}, {"frequency_cm-1": 118, "symmetry": "E1u", "allowed_in": "infrared", "gruneisen_parameter": 1.3, "slope_cm-1_per_GPa": 7.0, "kinetic_energy_and_motion": "Mg 75%, Ba 25%"}, {"frequency_cm-1": 118, "symmetry": "A2u", "allowed_in": "infrared", "gruneisen_parameter": 1.4, "slope_cm-1_per_GPa": 7.5, "kinetic_energy_and_motion": "Mg 74%, Ba 26%"}, {"frequency_cm-1": 139, "symmetry": "B1u", "allowed_in": "neither Raman nor infrared", "gruneisen_parameter": 1.0, "slope_cm-1_per_GPa": 6.2, "kinetic_energy_and_motion": "Mg 100%"}, {"frequency_cm-1": 140, "symmetry": "A2g", "allowed_in": "neither Raman nor infrared", "gruneisen_parameter": 1.0, "slope_cm-1_per_GPa": 6.0, "kinetic_energy_and_motion": "Mg 100%"}, {"frequency_cm-1": 146, "symmetry": "E1u", "allowed_in": "infrared", "gruneisen_parameter": 1.6, "slope_cm-1_per_GPa": 10.5, "kinetic_energy_and_motion": "Mg 100%"}, {"frequency_cm-1": 147, "symmetry": "E2u", "allowed_in": "neither Raman nor infrared", "gruneisen_parameter": 1.1, "slope_cm-1_per_GPa": 6.9, "kinetic_energy_and_motion": "Mg 99%"}, {"frequency_cm-1": 156, "symmetry": "B2u", "allowed_in": "neither Raman nor infrared", "gruneisen_parameter": 1.5, "slope_cm-1_per_GPa": 10.1, "kinetic_energy_and_motion": "Mg 99%"}, {"frequency_cm-1": 160, "symmetry": "E1g", "allowed_in": "Raman", "gruneisen_parameter": 1.4, "slope_cm-1_per_GPa": 9.6, "kinetic_energy_and_motion": "Mg 99%"}, {"frequency_cm-1": 163, "symmetry": "E2g", "allowed_in": "Raman", "gruneisen_parameter": 1.8, "slope_cm-1_per_GPa": 12.7, "kinetic_energy_and_motion": "Mg 97%"}, {"frequency_cm-1": 163, "symmetry": "B1g", "allowed_in": "neither Raman nor infrared", "gruneisen_parameter": 1.3, "slope_cm-1_per_GPa": 9.3, "kinetic_energy_and_motion": "Mg 100%"}, {"frequency_cm-1": 171, "symmetry": "E1u", "allowed_in": "infrared", "gruneisen_parameter": 1.53, "slope_cm-1_per_GPa": 11.6, "kinetic_energy_and_motion": "Mg 99%"}, {"frequency_cm-1": 174, "symmetry": "E2u", "allowed_in": "neither Raman nor infrared", "gruneisen_parameter": 1.59, "slope_cm-1_per_GPa": 12.3, "kinetic_energy_and_motion": "Mg 98%"}, {"frequency_cm-1": 202, "symmetry": "A1g", "allowed_in": "Raman", "gruneisen_parameter": 1.8, "slope_cm-1_per_GPa": 16.2, "kinetic_energy_and_motion": "Mg 100%"}, {"frequency_cm-1": 212, "symmetry": "A2u", "allowed_in": "infrared", "gruneisen_parameter": 1.41, "slope_cm-1_per_GPa": 13.3, "kinetic_energy_and_motion": "Mg 99%"}, {"frequency_cm-1": 220, "symmetry": "B2u", "allowed_in": "neither Raman nor infrared", "gruneisen_parameter": 1.63, "slope_cm-1_per_GPa": 15.9, "kinetic_energy_and_motion": "Mg 100%"}], "bulk_modulus_GPa": 22, "percent_change_of_axes_for_1_percent_of_volume": {"a": 0.35, "c": 0.29}}, "ground_state": {"method": "r²SCAN", "program": "dft", "energy_above_hull_meV_per_atom": 0, "magnetic_order": "none"}, "notes_on_the_results": {"notes": ["If it's really a metal, free electrons largely hide the infrared lines.", "A separate calculation of its harmonic spectrum, by frozen waves, found no imaginary mode at its own wavevectors.", "The remaining notes are on the crystal's structure and ground state.", "Learned potentials relaxed some other structures of this formula and put them higher, and DFT didn't calculate them, so one may still be lower."]}, "run_times": {"this_property": ["r²SCAN relaxation in a fixed cell, 5 runs (12 atoms, 320 k-points): from 7 s (1 step) to 15 s (3 steps) on 16 vCPUs (AMD EPYC), summing to 59 s.", "r²SCAN DFPT Γ-point phonons with their ground state, 3 runs (12 atoms, 320 k-points): 9.4 to 11 min each on 16 vCPUs (AMD EPYC), summing to 30 min.", "Together these used 8.2 vCPU-hours."]}}